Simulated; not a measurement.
{"formula": "NbV3C2", "space_group": "Imma", "property": "electric field gradients and quadrupole couplings", "method": {"name": "r²SCAN", "program": "dft", "known_error": "In our tests on 74 crystals, 83 quadrupole couplings of various elements lay typically 10% from the measured ones, and within 25% four times in five, though small ones can be far off."}, "notes": ["The gradients are for atoms at rest. Vzz is the tensor's principal value of largest size. A coupling is the size of eQVzz/h, for the isotope's tabulated quadrupole moment Q (Stone, IAEA, INDC(NDS)-0833, 2021). A site's number counts its element's sites in the structure's order."], "caution": "Some of these results are doubtful; see the notes after them.", "structure": {"cell": {"a": 6.059, "b": 6.679, "c": 7.033}, "sites": [["Nb", "4e", 0, 0.25, 0.037], ["V", "4e", 0, 0.25, 0.4472], ["V", "8g", 0.25, 0.5493, 0.25], ["C", "4c", 0.25, 0.25, 0.25], ["C", "4e", 0, 0.25, 0.7302]], "relaxed_in": "r²SCAN", "starting_structure": "a calculated one from the Alexandria database"}, "values": {"sites": {"Nb": {"Vzz_1e21_V_per_m2": 11.3, "asymmetry": 0.94, "Vzz_axis": "along b", "isotope": "93Nb", "quadrupole_coupling_size_MHz": 87.7, "highest_NQR_line_MHz": 13.5}, "V1": {"Vzz_1e21_V_per_m2": 7.56, "asymmetry": 0.8, "isotope": "51V", "quadrupole_coupling_size_MHz": 9.5, "highest_NQR_line_MHz": 1.9}, "V2": {"Vzz_1e21_V_per_m2": 7.52, "asymmetry": 0.88, "isotope": "51V", "quadrupole_coupling_size_MHz": 9.45, "highest_NQR_line_MHz": 1.85}, "C1": {"Vzz_1e21_V_per_m2": 0.38, "asymmetry": 0.6}, "C2": {"Vzz_1e21_V_per_m2": 0.3, "asymmetry": 0.34}}}, "ground_state": {"method": "r²SCAN", "program": "dft", "energy_above_hull_meV_per_atom": 101, "magnetic_order": "none"}, "notes_on_the_results": {"notes": ["By Löwdin's projections, Nb's d orbitals hold 4.22 electrons, and dxy + dx²−y² − (dxz + dyz)/2 − dz² is −0.01, with z along the axis of Vzz. These counts move charge from anions to cations, so they compare only between sites with like neighbours, and to about 0.03 electron. A positive imbalance makes Vzz more positive, but uneven p orbitals, which aren't counted, often outweigh it.", "At V1, V2, C1 and C2, a coarser mesh of k-points may change the gradient by up to a quarter, or by 0.04 × 10²¹ V/m² where it is small.", "Where the asymmetry is near 1, Vzz's sign and axis say little."]}, "run_times": {"this_property": ["r²SCAN single point with electric field gradients, 2 runs (12 atoms): 8 s (9×9×9 k-mesh) and 16 s (11×11×11 k-mesh) on 16 vCPUs (AMD EPYC).", "r²SCAN single point (12 atoms, 9×9×9 k-mesh): 11 s on 16 vCPUs (AMD EPYC).", "Together these used 9.3 vCPU-minutes."]}}